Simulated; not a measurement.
{"formula": "Y10Mg3Ni", "space_group": "P6_3/mmc", "property": "relaxed structure and formation energy", "method": {"name": "r²SCAN", "program": "dft", "known_error": "On alloys and other crystals with few anions or none in our tests, it missed measured formation enthalpies by 0.05 eV per atom and volumes by 1.5% on average. Its competing phases and elements may have used any of our builds. Put on one zero, their energies agreed within 0.13 meV per atom in nine of ten, but about one magnetic run in fifty ended in another state."}, "notes": ["A learned potential took the relaxation's first steps, and DFT finished it. No distortion of lower symmetry was looked for, except any that an order of spins or orbitals brings, so the crystal may be unstable against one.", "The hull is built from a list of measured and predicted phases of these elements, in the same method. Most of those were relaxed by a learned potential and then loosely by DFT, which in a few left the potential's cell as it was.", "In our tests the cohesive energies of 22 transition metals missed by 0.4 eV per atom on average, and a compound carries its elements' errors in proportion.", "The states at the Fermi level are averaged over about 0.1 eV.", "A label such as Y1 counts that element's sites, in the structure's order.", "The formation energy is relative to hcp Y (ferromagnetic in r²SCAN, unlike the real metal; the moments lower that metal by about 40 meV per Y atom), hcp Mg and ferromagnetic fcc Ni.", "Our list of phases has no other structure of this formula, so none was compared."], "structure": {"cell": {"a": 9.799, "c": 9.902}, "sites": [["Y", "2a", 0, 0, 0], ["Y", "6h", 0.5443, 0.0886, 0.25], ["Y", "12k", 0.2124, 0.4248, 0.0634], ["Mg", "6h", 0.8878, 0.7756, 0.25], ["Ni", "2c", "1/3", "2/3", 0.25]], "relaxed_in": "r²SCAN", "before_relaxation": {"source": "a guess, made by putting other elements into another crystal's structure, and relaxing or resizing it with learned potentials", "space_group": "P6_3/mmc", "cell": {"a": 9.736, "c": 9.864}, "sites": [["Y", "2a", 0, 0, 0], ["Y", "6h", 0.5449, 0.0898, 0.25], ["Y", "12k", 0.2117, 0.4234, 0.0637], ["Mg", "6h", 0.8875, 0.775, 0.25], ["Ni", "2c", "1/3", "2/3", 0.25]]}}, "values": {"formation_energy_eV_per_atom": -0.096, "energy_above_hull_meV_per_atom": 19, "cohesive_energy_eV_per_atom": 3.74, "band_gap_eV": 0.0, "states_at_fermi_level_per_eV_per_atom": 1.03, "unenhanced_sommerfeld_coefficient_mJ_per_K2_per_mol_of_atoms": 2.43, "density_g_per_cm3": 4.12, "volume_Å3_per_atom": 29.41, "magnetic_order": "none", "dimensions_of_bonding": 3, "is_polar": false, "nearest_neighbours_Å": {"Y–Ni": 2.76, "Y–Mg": 3.12}, "neighbours": {"Y1": "6 Mg at 3.12 Å and 6 Y at 3.66 Å [icosahedron]", "Y2": "2 Mg at 3.26 Å, 1 Ni at 3.58 Å and 10 Y (2 at 3.60, 4 at 3.62 and 4 at 3.73 Å)", "Y3": "1 Ni at 2.76 Å, 3 Mg (1 at 3.54 and 2 at 3.63 Å) and 10 Y at 3.55 to 3.82 Å", "Mg": "10 Y at 3.12 to 3.63 Å and 2 Mg at 3.30 Å [icosahedron]", "Ni": "9 Y (6 at 2.76 and 3 at 3.58 Å)"}, "lowest_mixture_of_other_formulas": [{"formula": "Y9Mg4Ni", "space_group": "P6_3/mmc", "share_of_atoms": 0.75, "formation_energy_eV_per_atom": -0.133, "structure_is_by_analogy": true}, {"formula": "Y", "share_of_atoms": 0.179}, {"formula": "Y3Ni", "space_group": "Pnma", "share_of_atoms": 0.071, "formation_energy_eV_per_atom": -0.206, "structure_is_from": "the Materials Project"}], "energy_above_that_mixture_meV_per_atom": 19}, "notes_on_the_results": {"notes": ["The relaxed crystal is itself among the listed phases, one built by analogy with a form of Y₁₀NiCd₃.", "No lower state came from starting with parallel or opposed spins."]}, "run_times": {"relaxation_and_ground_state": ["The learned potential PET-OMat, first guess at the structure, which DFT may not use (28 atoms): 15 s on 4 vCPUs (AMD EPYC).", "r²SCAN single point, 2 runs (28 atoms): 56 s (4×4×4 k-mesh, light settings) and 5.0 min (3×3×3 k-mesh, spin-polarised) on 4 vCPUs (Intel Xeon).", "r²SCAN single point, 12 runs: from 10 s (28 atoms, 5×5×5 k-mesh) to 2.9 min (28 atoms, 4×4×4 k-mesh, spin-polarised, light settings) on 16 vCPUs, summing to 16 min.", "r²SCAN relaxation (28 atoms, 4×4×4 k-mesh, 5 steps): 19 s on 16 vCPUs (Intel Xeon).", "r²SCAN single point with band energies (28 atoms, 4×4×4 k-mesh, bands at 56 k-points): 23 s on 16 vCPUs (AMD EPYC).", "Together these used 4.7 vCPU-hours."]}}